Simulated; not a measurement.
{"material": "amorphous WO₃", "defect": "P in place of O", "method": "These results are calculated by density functional theory, in the hybrid HSE06 unless a key names another functional. The film is modelled by 6 periodic cells, with no surface, which were chosen from 7 for a low energy and a wide gap. First the learned potential PET-MAD-S 1.6 quenched them from the melt at about 70 K/ps, with springs to keep hot anions from pairing. r²SCAN then aged each by keeping whichever of over 100 local disturbances lowered it, and r²SCAN+rVV10 relaxed it to zero stress. Plain r²SCAN then relaxed its atoms once more. Each site is a random O atom of a cell. The film only relaxes about the defect, and isn't melted or annealed with it, so an impurity that was there during growth may be bonded otherwise. Our plane-wave PAW DFT code relaxed each charge at fixed volume and spin, first in r²SCAN (500 eV) from distorted starts and from the neighbouring charges' structures, and then in HSE06 (450 eV) from the best of those, at Γ. Spin–orbit coupling and zero-point motion are left out. Charged cells have Kumagai and Oba's correction, and vertical levels that of Gake et al., both in our own code, with the film's dielectric constants from perturbation theory in r²SCAN, at Γ in one to three of its cells.", "known_error": "In our tests, mostly on vacancies, H and main-group guests in oxides and nitrides, a site's thermodynamic level in HSE06 moved by 0.05 eV in VASP at the same structures (root mean square), by 0.2 in a cell four times as large, and by 0.2 with 60% more starts, which moved a mean of six sites by 0.1. Most hardly moved, and a few by 1 eV or more. Those starts moved HSE06's vertical levels by 0.4 eV, and formation energies in both HSE06 and r²SCAN by 0.2, apart from two sites in Si₃N₄. Where we compared them, HSE06's gaps of such cells lay from about 1.5 eV under measured ones (SiO₂ and AlN) to about 1 over (Nb₂O₅), so whether a level near an edge is in a real film's gap isn't settled.", "check_against_measurements": "In HSE06, eleven vertical levels in amorphous oxides were 0.9 eV from measured absorption, photoemission and detrapping energies (root mean square), which misses our bar of 0.6, though an absorption also has the attraction that these leave out. The error in a change was 1.2 eV, against 2.1 for predicting none. HSE06's thermodynamic levels in two silicate glasses failed against redox potentials in melts: under 80% of pairs were in order, and changes were worse than predicting none. A melt compensates each charge and these cells don't, and the errors follow the defect's charge, by about 1 eV for each unit.", "definitions": "A level is the Fermi level at which two relaxed charges are equal in energy, whatever barrier lies between them. A vertical level keeps the atoms of its first charge, and has no attraction between electron and hole. Each method's edges are its own highest filled and lowest empty levels of the same cell with nothing added. They can be tail states, and they and the film's own traps can lie on the miscoordinated atoms that a fast quench leaves. U is the level at which a charge gains an electron less that at which it loses one. It is given only at sites where every carrier is on or beside the defect, so its mean needn't be the difference of the mean levels. A carrier counts as spread if under about half of it lies in a sphere of 15 atoms' volume. So small a cell can't hold a shallow, hydrogen-like state. A state with no unpaired electron is spin-restricted. Each method has its own state of each charge, which is the lowest that it found, except that one with a spread carrier has to be 0.7 eV lower to count, and one with a carrier trapped elsewhere 0.5 eV. Charges that weren't tried can be lower, as the film itself can trap further carriers. A bond is any contact within 0.45 Å of the covalent radii's sum that no third atom bridges at over 80°. Formation energies have the Fermi level at the method's own valence edge, and exchange atoms with black P and O₂ molecules. They leave out what the glass itself gained, where undoing the defect shows a gain. An atom's spin or share is that in its Voronoi cell.", "charges_tried": ["+1", "0", "−1"], "site": "4 of 6", "place_angstrom": [-0.59, 3.18, 8.2], "bonds_of_the_O_that_was_there_in_r2scan": "W at 1.87, W at 1.96 Å", "the_host_cells_atoms_by_number_of_bonds_in_r2scan": {"O": {"1": 19, "2": 57, "3": 5}, "W": {"4": 2, "5": 10, "6": 15}}, "structure_before_relaxing_made_from_the_r2scan_host": {"lattice_angstrom": [[11.431, 1.325, -2.055], [1.124, 13.928, 0.415], [-1.978, 0.511, 13.514]], "positions_angstrom": {"O1": [3.2, 6.25, 3.5], "O2": [7.05, 8.84, 0.23], "O3": [9.49, 2.51, 4.41], "O4": [0.54, 2.2, 6.27], "O5": [6.34, 2.39, -1.17], "O6": [10.69, 13.88, 4.27], "O7": [8.64, 14.05, 0.04], "O8": [5.62, 5.25, 11.25], "O9": [0.98, 9.41, 4.62], "O10": [8.27, 1.35, 2.01], "O11": [3.56, 6.27, 8.43], "O12": [8.55, 11.13, 5.32], "O13": [7.26, 13.14, 9.06], "O14": [10.4, 10.38, 7.37], "O15": [6.37, 2.67, 10.23], "O16": [5.33, 1.61, 7.97], "O17": [4.33, 9.61, 0.04], "O18": [4.48, 1.86, 2.09], "O19": [3.82, 9.11, 11.07], "O20": [3.67, 11.25, 3.36], "O21": [5.76, 5.22, 2.84], "O22": [-1.03, 11.6, 11.12], "O23": [11.24, 13.14, 6.63], "O24": [1.69, 2.3, 2.77], "O25": [0.17, 7.89, 0.88], "O26": [0.58, 6.69, 4.61], "O27": [1.44, 10.35, 10.63], "O28": [2.45, 7.39, 6.14], "O29": [1.41, 13.64, 7.34], "O30": [6.01, 12.01, 4.44], "O31": [4.66, 12.46, 0.79], "O32": [6.53, 11.62, 7.15], "O33": [4.87, 10.56, 9.06], "O34": [4.22, 13.76, 3.25], "O35": [3.7, 3.9, 9.62], "O36": [6.01, 10.63, 2.2], "O37": [5.68, 4.47, 7.84], "O38": [2.9, 1.15, 5.2], "O39": [2.17, 9.23, 2.4], "O40": [11.5, 11.4, 4.9], "O41": [1.48, 4.35, 5.12], "O42": [3.83, 5.21, 6.0], "O43": [-1.5, 8.32, 5.34], "O44": [10.07, 16.51, 0.05], "O45": [10.23, 1.67, 7.07], "O46": [4.93, 12.65, 12.96], "O47": [3.14, -0.08, 7.71], "O48": [6.78, 2.59, 3.75], "O49": [1.82, 11.63, 5.4], "O50": [3.94, 4.29, 1.57], "O51": [3.28, 2.9, 7.21], "O52": [2.55, 8.77, 8.72], "O53": [7.66, 11.94, 13.48], "O54": [3.45, 11.89, 10.87], "O55": [3.1, 14.53, 11.92], "O56": [1.32, 12.4, 12.23], "O57": [5.68, 14.54, 10.8], "O58": [2.41, 15.31, 9.29], "O59": [2.36, 11.25, 8.11], "O60": [0.99, 11.76, 2.71], "O61": [1.59, 10.38, 0.25], "O62": [7.95, 1.19, 8.62], "O63": [6.45, 11.77, 10.97], "O64": [7.92, 1.33, 5.91], "O65": [0.25, 7.52, 7.42], "O66": [6.55, 3.11, 1.23], "O67": [6.94, -0.07, 11.0], "O68": [8.9, 12.85, 7.01], "O69": [6.73, 13.31, 2.24], "O70": [5.19, 7.74, 2.18], "O71": [1.44, 5.14, 7.63], "O72": [2.03, 8.49, -1.16], "O73": [3.29, 6.58, 13.56], "O74": [4.15, 3.15, 4.1], "O75": [2.82, 6.93, 0.98], "O76": [1.2, 6.7, 9.9], "O77": [-1.05, 4.84, 6.06], "O78": [6.34, 14.09, 6.29], "O79": [7.76, 10.2, 9.12], "O80": [8.13, 13.72, 4.56], "W81": [-0.1, 1.39, 7.91], "W82": [6.54, 11.37, 9.06], "W83": [9.46, 15.22, 4.28], "W84": [5.48, 3.41, 2.76], "W85": [1.13, 11.89, 7.05], "W86": [3.16, 12.92, 12.4], "W87": [1.75, 8.44, 0.72], "W88": [5.01, 3.72, 10.87], "W89": [3.12, 1.65, 3.37], "W90": [6.05, 0.86, 9.54], "W91": [7.59, 1.82, 0.3], "W92": [2.4, 5.95, 5.01], "W93": [10.13, 11.55, 6.18], "W94": [0.28, 10.89, 12.04], "W95": [0.15, 8.14, 5.63], "W96": [5.65, 9.17, 1.14], "W97": [1.84, 7.11, 8.4], "W98": [6.77, 12.91, 12.43], "W99": [3.19, 10.18, 9.94], "W100": [3.9, 1.12, 6.79], "W101": [1.99, 10.71, 3.57], "W102": [5.31, 12.41, 2.5], "W103": [9.91, 14.45, 7.63], "W104": [0.3, 4.03, 6.68], "W105": [4.0, 4.58, 7.75], "W106": [4.41, 6.02, 1.5], "W107": [7.2, 12.54, 5.62], "P108": [-0.59, 3.18, 8.2]}}, "gap_in_hse06_ev": 3.85, "gap_in_r2scan_ev": 2.79, "levels": [{"charges": "+1/0", "above_valence_edge_in_hse06_ev": 3.22, "below_conduction_edge_in_hse06_ev": 0.64, "above_valence_edge_in_r2scan_ev": 2.49, "notes_on_hse06": ["Here the spin changes on the atoms beside the P, and hardly on the P itself."]}, {"charges": "0/−1", "above_valence_edge_in_hse06_ev": 3.48, "below_conduction_edge_in_hse06_ev": 0.38, "above_valence_edge_in_r2scan_ev": 2.37, "notes_on_hse06": ["Here the spin changes on the atoms beside the P, and hardly on the P itself."]}], "vertical_levels": [{"from_charge": "0", "to_charge": "+1", "above_valence_edge_in_hse06_ev": 2.02, "below_conduction_edge_in_hse06_ev": 1.84}, {"from_charge": "−1", "to_charge": "0", "above_valence_edge_in_hse06_ev": 1.22, "below_conduction_edge_in_hse06_ev": 2.64}], "u_by_charge_in_hse06_ev": {"0": 0.26}, "states_in_hse06": [{"charge": "+1", "unpaired_electrons": 0, "carriers": "on or beside the defect", "lowest_of_the_charges_tried_at_fermi_levels": "below 3.22 eV", "formation_energy_in_r2scan_ev": 1.63, "correction_included_in_hse06_ev": 0.08, "bonds_of_the_added_P": "O at 1.64, W at 2.42 Å", "new_bonds_between_anions": ["O58–P108 at 1.64 Å"], "unpaired_electrons_tried_in_either_method": [0, 2], "starts": {"HSE06": 3, "r²SCAN": 17}, "largest_force_ev_per_angstrom": 0.031, "relaxed_positions_of_atoms_that_moved_over_0.15_angstrom": {"O1": [3.35, 6.32, 3.52], "O2": [7.73, 8.82, 0.88], "O3": [9.4, 2.79, 4.79], "O5": [6.49, 2.56, -1.18], "O6": [10.58, 14.15, 4.32], "O8": [5.92, 5.24, 11.12], "O10": [8.02, 1.26, 2.04], "O11": [3.76, 6.42, 8.4], "O12": [8.38, 11.17, 5.21], "O13": [7.09, 13.01, 9.1], "O14": [10.26, 10.33, 7.16], "O17": [5.29, 9.9, -0.03], "O18": [4.62, 1.94, 2.04], "O19": [3.65, 8.89, 11.12], "O21": [5.86, 5.37, 2.82], "O22": [-1.08, 11.53, 10.96], "O23": [11.08, 13.09, 6.53], "O24": [1.85, 2.35, 2.67], "O25": [0.11, 7.71, 0.88], "O26": [0.72, 6.64, 4.58], "O27": [1.34, 10.25, 10.57], "O28": [2.57, 7.51, 6.07], "O30": [5.87, 12.02, 4.63], "O31": [4.67, 12.25, 0.99], "O32": [6.41, 11.34, 7.27], "O33": [4.83, 10.46, 9.24], "O35": [3.86, 4.03, 9.56], "O36": [6.17, 10.6, 2.53], "O37": [5.89, 4.62, 7.88], "O38": [3.08, 1.28, 5.14], "O39": [2.06, 9.35, 2.3], "O40": [11.35, 11.5, 4.75], "O41": [1.81, 4.34, 5.03], "O42": [4.18, 5.38, 5.94], "O43": [-1.44, 8.19, 5.24], "O44": [10.19, 16.51, 0.27], "O45": [10.17, 1.53, 7.06], "O47": [2.78, 0.43, 7.79], "O48": [6.86, 2.75, 3.77], "O49": [1.66, 11.71, 5.37], "O50": [4.09, 4.38, 1.56], "O51": [3.47, 3.09, 7.14], "O53": [7.73, 12.11, 13.68], "O54": [3.39, 11.67, 11.0], "O55": [2.94, 14.13, 12.11], "O56": [1.27, 12.01, 12.48], "O58": [0.93, 16.34, 9.7], "O61": [1.18, 10.18, 0.05], "O63": [6.51, 11.66, 11.17], "O66": [6.68, 3.28, 1.25], "O68": [8.75, 12.8, 6.92], "O71": [1.82, 5.31, 7.26], "O72": [2.28, 8.4, -1.05], "O73": [3.26, 6.73, 13.51], "O74": [4.27, 3.24, 4.03], "O76": [1.25, 6.53, 9.67], "O77": [-0.87, 4.71, 5.92], "O78": [6.22, 13.92, 6.53], "O79": [7.74, 10.11, 9.31], "O80": [7.9, 13.8, 4.53], "W81": [-0.51, 1.44, 7.65], "W82": [6.5, 11.24, 9.39], "W83": [9.06, 15.07, 4.33], "W84": [5.54, 3.6, 2.72], "W86": [3.19, 12.55, 12.6], "W88": [5.15, 3.78, 10.8], "W89": [3.27, 1.71, 3.27], "W92": [2.61, 6.0, 5.04], "W93": [9.98, 11.53, 6.02], "W94": [0.15, 10.75, 11.97], "W96": [6.16, 9.22, 1.34], "W97": [1.92, 7.07, 8.23], "W98": [6.81, 12.99, 12.61], "W99": [3.12, 10.0, 10.0], "W100": [3.85, 1.3, 6.82], "W102": [5.36, 12.37, 2.66], "W104": [0.51, 3.97, 6.51], "W105": [4.23, 4.79, 7.69], "W106": [4.45, 6.17, 1.48], "W107": [6.98, 12.36, 5.96], "P108": [-0.63, 3.86, 8.64]}}, {"charge": "0", "unpaired_electrons": 1, "carriers": "on or beside the defect", "lowest_of_the_charges_tried_at_fermi_levels": "above 3.22 eV and below 3.48 eV", "formation_energy_in_r2scan_ev": 4.11, "bonds_of_the_added_P": "O at 1.66, W at 2.33, W at 2.51 Å", "new_bonds_between_anions": ["O58–P108 at 1.66 Å"], "atoms_with_most_spin": [{"atom": "W104", "spin": 0.39, "from_the_added_atom_angstrom": 2.5, "bonds": "O at 1.67, O at 1.91, O at 2.00, O at 2.00, P at 2.51 Å"}, {"atom": "W81", "spin": 0.34, "from_the_added_atom_angstrom": 2.3, "bonds": "O at 1.81, O at 1.88, O at 1.97, O at 1.98, O at 2.19, P at 2.33 Å"}, {"atom": "O4", "spin": 0.1, "from_the_added_atom_angstrom": 3.2, "bonds": "W at 1.88, W at 1.91 Å"}], "other_minima": [{"uncorrected_energy_over_this_in_hse06_ev": 0.27, "unpaired_electrons": 1, "carriers": "some trapped elsewhere in the film"}], "unpaired_electrons_tried_in_either_method": [1], "starts": {"HSE06": 2, "r²SCAN": 21}, "largest_force_ev_per_angstrom": 0.042, "relaxed_positions_of_atoms_that_moved_over_0.15_angstrom": {"O2": [7.73, 8.75, 0.91], "O3": [9.33, 2.57, 4.51], "O4": [0.38, 2.26, 5.91], "O5": [6.43, 2.54, -1.2], "O6": [10.61, 14.01, 4.26], "O8": [5.8, 5.28, 11.12], "O10": [8.05, 1.3, 2.03], "O11": [3.77, 6.39, 8.39], "O14": [10.28, 10.37, 7.26], "O17": [5.32, 9.88, -0.03], "O19": [3.71, 8.94, 11.11], "O25": [0.11, 7.73, 0.84], "O28": [2.55, 7.51, 6.09], "O30": [5.92, 12.02, 4.63], "O31": [4.69, 12.21, 1.0], "O32": [6.46, 11.45, 7.27], "O33": [4.87, 10.51, 9.22], "O36": [6.2, 10.57, 2.53], "O39": [2.05, 9.32, 2.31], "O41": [1.68, 4.39, 5.06], "O42": [4.08, 5.33, 5.92], "O44": [10.11, 16.61, 0.25], "O45": [10.1, 1.66, 6.99], "O46": [5.06, 12.61, 13.05], "O47": [2.92, 0.21, 7.75], "O51": [3.36, 3.02, 7.15], "O53": [7.79, 12.14, 13.62], "O54": [3.43, 11.7, 11.0], "O55": [2.99, 14.16, 12.16], "O56": [1.32, 12.03, 12.49], "O58": [2.01, 15.7, 9.16], "O61": [1.23, 10.22, 0.07], "O63": [6.54, 11.72, 11.13], "O71": [1.81, 5.3, 7.36], "O72": [2.28, 8.43, -1.07], "O76": [1.32, 6.59, 9.78], "O77": [-0.98, 4.86, 6.41], "O78": [6.28, 13.99, 6.45], "O79": [7.76, 10.15, 9.28], "W81": [-0.5, 1.47, 7.38], "W82": [6.54, 11.3, 9.34], "W83": [9.18, 15.05, 4.3], "W86": [3.25, 12.57, 12.62], "W92": [2.53, 6.02, 5.04], "W94": [0.18, 10.79, 11.97], "W96": [6.16, 9.18, 1.36], "W97": [1.95, 7.07, 8.3], "W98": [6.85, 13.03, 12.56], "W99": [3.15, 10.04, 9.99], "W102": [5.36, 12.34, 2.68], "W104": [0.46, 4.03, 6.61], "W105": [4.13, 4.73, 7.67], "W107": [7.05, 12.43, 5.91], "P108": [-0.01, 3.16, 8.91]}}, {"charge": "−1", "unpaired_electrons": 0, "lowest_of_the_charges_tried_at_fermi_levels": "above 3.48 eV", "formation_energy_in_r2scan_ev": 6.48, "correction_included_in_hse06_ev": -0.08, "bonds_of_the_added_P": "W at 2.21, W at 2.56 Å", "other_minima": [{"uncorrected_energy_over_this_in_hse06_ev": 0.0, "unpaired_electrons": 2, "carriers": "some trapped elsewhere in the film"}], "unpaired_electrons_tried_in_either_method": [0, 2], "starts": {"HSE06": 3, "r²SCAN": 14}, "largest_force_ev_per_angstrom": 0.038, "relaxed_positions_of_atoms_that_moved_over_0.15_angstrom": {"O1": [3.2, 6.4, 3.44], "O3": [9.63, 2.41, 4.33], "O4": [0.32, 2.39, 5.89], "O5": [6.54, 2.64, -1.26], "O7": [8.7, 14.21, 0.01], "O8": [5.97, 5.36, 11.06], "O9": [0.8, 9.4, 4.53], "O11": [3.68, 6.31, 8.29], "O12": [8.43, 11.21, 5.23], "O14": [10.14, 10.33, 7.28], "O15": [6.51, 2.72, 10.13], "O16": [5.0, 1.5, 8.15], "O17": [4.32, 9.52, 0.18], "O24": [1.7, 2.24, 2.95], "O28": [2.52, 7.55, 6.04], "O29": [1.37, 13.45, 7.3], "O30": [5.95, 12.14, 4.5], "O35": [3.97, 4.05, 9.5], "O37": [5.89, 4.46, 7.58], "O38": [2.82, 1.03, 5.33], "O41": [1.58, 4.45, 5.07], "O42": [3.96, 5.38, 5.86], "O43": [-1.53, 8.17, 5.48], "O44": [10.15, 16.66, 0.19], "O45": [10.35, 1.58, 6.98], "O46": [4.93, 12.83, 12.96], "O47": [3.49, -0.64, 7.78], "O49": [1.81, 11.45, 5.44], "O51": [3.46, 3.07, 7.05], "O52": [2.66, 8.74, 8.83], "O57": [5.84, 14.59, 10.95], "O58": [2.94, 15.2, 8.22], "O65": [0.41, 7.56, 7.46], "O71": [1.54, 5.24, 7.56], "O73": [3.35, 6.4, 13.6], "O76": [1.39, 6.6, 9.9], "O77": [-1.02, 5.03, 6.27], "O78": [6.21, 14.17, 6.35], "W81": [-0.06, 1.42, 7.38], "W85": [1.11, 11.7, 7.08], "W88": [5.25, 3.87, 10.75], "W89": [3.12, 1.58, 3.54], "W92": [2.49, 6.1, 4.97], "W93": [9.95, 11.53, 6.12], "W100": [3.51, 0.94, 7.11], "W104": [0.4, 4.2, 6.58], "W105": [4.21, 4.61, 7.57], "W107": [7.09, 12.75, 5.72], "P108": [-0.47, 3.12, 8.73]}}]}